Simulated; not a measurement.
{"formula": "K2Al2As2O7", "space_group": "P-3m1", "property": "relaxed structure and formation energy", "method": {"name": "r²SCAN", "program": "dft", "known_error": "On oxides and halides in our tests, it missed measured formation enthalpies by 0.07 eV per atom and volumes by 1% on average. Its competing phases and elements may have used any of our builds. Put on one zero, their energies agreed within 0.13 meV per atom in nine of ten, but about one magnetic run in fifty ended in another state."}, "notes": ["A learned potential took the relaxation's first steps, and DFT finished it. No distortion of lower symmetry was looked for, except any that an order of spins or orbitals brings, so the crystal may be unstable against one.", "The hull is built from a list of measured and predicted phases of these elements, in the same method. Most of those were relaxed by a learned potential and then loosely by DFT, which in a few left the potential's cell as it was.", "A label such as O1 counts that element's sites, in the structure's order.", "The formation energy is relative to bcc K, fcc Al, black As (not its usual form) and O₂ molecules.", "The gap in r²SCAN is typically 20 to 30% too narrow, by our tests."], "structure": {"cell": {"a": 5.469, "c": 8.164}, "sites": [["K", "2d", "1/3", "2/3", 0.4058], ["Al", "2c", 0, 0, 0.2073], ["As", "2d", "1/3", "2/3", 0.8231], ["O", "1a", 0, 0, 0], ["O", "6i", 0.1732, 0.8268, 0.7092]], "relaxed_in": "r²SCAN", "before_relaxation": {"source": "a calculated one, made by putting other elements into a structure from the Materials Project or the Crystallography Open Database and relaxing it with the learned potential PET-OMat", "space_group": "P-3m1", "cell": {"a": 5.539, "c": 8.414}, "sites": [["K", "2d", "1/3", "2/3", 0.4071], ["Al", "2c", 0, 0, 0.2037], ["As", "2d", "1/3", "2/3", 0.8237], ["O", "1a", 0, 0, 0], ["O", "6i", 0.172, 0.828, 0.7121]]}}, "values": {"formation_energy_eV_per_atom": -2.331, "energy_above_hull_meV_per_atom": 0, "cohesive_energy_eV_per_atom": 4.99, "band_gap_eV": 4.81, "gap_is_direct": false, "least_direct_gap_eV": 4.87, "density_g_per_cm3": 3.09, "volume_Å3_per_atom": 16.26, "magnetic_order": "none", "dimensions_of_bonding": 3, "is_polar": false, "nearest_neighbours_Å": {"Al–O": 1.69, "As–O": 1.78, "K–O": 2.89}, "neighbours": {"K": "9 O (6 at 2.89 and 3 at 2.90 Å)", "Al": "4 O (1 at 1.69 and 3 at 1.78 Å) [AlO₄ tetrahedron, angles 106 to 113°]", "As": "3 O at 1.78 Å [AsO₃ trigonal pyramid]", "O1": "2 Al at 1.69 Å (180° apart)", "O2": "1 Al at 1.78 Å, 1 As at 1.78 Å (Al–O–As 126°) and 3 K (2 at 2.89 and 1 at 2.90 Å)"}, "shortest_distances_of_other_pairs_Å": {"Al–Al": 3.39, "K–K": 3.51, "K–Al": 3.55}, "lowest_mixture_of_other_formulas": [{"formula": "KAsO2", "space_group": "Pbcm", "share_of_atoms": 0.615, "formation_energy_eV_per_atom": -1.669, "structure_is_from": "the Materials Project"}, {"formula": "Al2O3", "space_group": "R-3c", "share_of_atoms": 0.385, "formation_energy_eV_per_atom": -3.308, "structure_is_from": "the Materials Project"}], "energy_above_that_mixture_meV_per_atom": -32}, "notes_on_the_results": {"notes": ["Through its 4 O, Al shares corners with 1 Al (Al–O–Al 180°) and 3 As. Through its 3 O, As shares corners with 3 Al. That count leaves out K.", "Learned potentials relaxed some other structures of this formula and put them higher, and DFT didn't calculate them, so one may still be lower. The nearest is in space group Imm2, and is estimated to lie about 40 meV per atom higher.", "The relaxed crystal is itself among the listed phases, one built by analogy with a form of K₂Al₂Sb₂O₇.", "No moments survive from a start with parallel spins.", "The band gap is indirect, from a point near k = (0.2, 0.2, 0) to K. The least direct gap lies at a point near k = (0.31, 0.31, 0). Here k is in the reciprocal axes of the conventional cell."]}, "run_times": {"relaxation_and_ground_state": ["The learned potential PET-MAD, first guess at the structure, which DFT may not use (13 atoms): 14 s on 4 vCPUs (AMD EPYC).", "r²SCAN single point, 2 runs (13 atoms): 16 s (75 k-points, spin-polarised) and 17 s (240 k-points) on 4 vCPUs (Intel Xeon).", "r²SCAN relaxation (13 atoms, 75 k-points, 7 steps): 7 s on 4 vCPUs (Intel Xeon 6975P-C).", "r²SCAN single point with band energies, 2 runs (13 atoms, 75 k-points): 7 s (bands at 40 k-points) and 12 s (bands at 15 k-points) on 4 vCPUs.", "Together these used 4.9 vCPU-minutes."]}}